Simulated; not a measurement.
{"formula": "Y3CuSiSe7", "space_group": "P6_3", "property": "band gap under pressure", "method": {"name": "r²SCAN, from cells of slightly less and more volume with the shape and atoms relaxed, at 0 K", "program": "dft", "known_error": "In our tests of r²SCAN on nine mostly stiff crystals without moments, the gap's dE/d ln V was on average 1.0 eV from the measured one and its dE/dP 7 meV per GPa, though a soft crystal's error per GPa can be many times that."}, "notes": ["The remaining notes are on the crystal's structure and ground state.", "r²SCAN puts Cu's and Ag's filled d levels too high, so such a compound's gap is typically 0.6 to 1.1 eV too narrow, and can close."], "values": {"gap_slope_with_pressure_meV_per_GPa": -50.7, "gap_slope_with_log_volume_eV": 2.96, "least_direct_gap_slope_with_log_volume_eV": 2.46, "hydrostatic_bulk_modulus_GPa": 58.3}, "structure": {"cell": {"a": 10.311, "c": 6.033}, "sites": [["Y", "6c", 0.1344, 0.3565, 0], ["Cu", "2a", 0, 0, 0.4474], ["Si", "2b", "1/3", "2/3", 0.5906], ["Se", "2b", "1/3", "2/3", 0.2169], ["Se", "6c", 0.1002, 0.26, 0.4642], ["Se", "6c", 0.1013, 0.5784, 0.7429]], "relaxed_in": "r²SCAN", "starting_structure": "a calculated one from the Materials Project"}, "ground_state": {"method": "r²SCAN", "program": "dft", "energy_above_hull_meV_per_atom": 0, "band_gap_eV": 1.88, "magnetic_order": "none"}, "notes_on_the_results": {"notes": ["With 2% less and more volume (steps of 0.02 in ln V), and the shape and atoms relaxed, the pressure changes by +1.25 and −1.09 GPa, which is a bulk modulus of 58.3 GPa. Each 1% of volume changes a by 0.22% and c by 0.56%.", "The r²SCAN gap changes by −58 meV when squeezed and by +61 meV when stretched, so dE/d ln V is 2.96 eV and dE/dP is −50.7 meV per GPa.", "The least direct gap changes by −48 meV when squeezed and by +50 meV when stretched, so its dE/d ln V is 2.46 eV and its dE/dP is −42.1 meV per GPa."]}, "run_times": {"this_property": ["r²SCAN relaxation in a fixed cell, 7 runs (24 atoms, 96 k-points): from 21 s (1 step) to 73 s (5 steps) on 16 vCPUs (AMD EPYC), summing to 5.5 min.", "r²SCAN single point with band energies, 3 runs (24 atoms, 36 k-points, bands at 36 k-points): 29 to 63 s each on 16 vCPUs, summing to 2.1 min.", "Together these used 2.0 vCPU-hours."]}}